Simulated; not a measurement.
{"formula": "Mg2Au4Zn3", "space_group": "C2/m", "property": "Mössbauer parameters", "of": {"nucleus": "197Au"}, "method": {"name": "r²SCAN", "program": "dft", "known_error": "Those of linear gold(I) were 11 to 38% too small, and those of square-planar gold(III) up to 1.9 mm/s off, most of all where the measured one is near zero."}, "notes": ["Spin–orbit coupling is left out, which can move the gradients at and beside Au. In our tests it moved some heavy elements' by next to nothing, and Bi's in Bi₂Se₃ by over half.", "Where the asymmetry is near 1, the signs and Vzz's axis say little.", "The line was fitted to shifts from −1.47 to +2.45 mm/s, so one outside that range may be further off."], "caution": "Some of these results are doubtful; see the notes after them.", "values": {"sites": {"Au1": {"isomer_shift_mm_per_s": null, "quadrupole_splitting_mm_per_s": 0.45, "Vzz_1e21_V_per_m2": 3.7, "asymmetry": 0.94, "Vzz_axis": "along b"}, "Au2": {"isomer_shift_mm_per_s": null, "quadrupole_splitting_mm_per_s": 0.7, "Vzz_1e21_V_per_m2": 6.64, "asymmetry": 0.0, "Vzz_axis": "at 50° to its shortest bond (to Zn)"}}}, "structure": {"cell": {"a": 8.609, "b": 4.154, "c": 8.473, "beta": 104.13}, "sites": [["Mg", "4i", 0.3139, 0, 0.7794], ["Au", "4i", 0.0345, 0, 0.3404], ["Au", "4i", 0.3492, 0, 0.1129], ["Zn", "2a", 0, 0, 0], ["Zn", "4i", 0.3482, 0, 0.44]], "relaxed_in": "r²SCAN", "starting_structure": "a calculated one from the Alexandria database"}, "ground_state": {"method": "r²SCAN", "program": "dft", "energy_above_hull_meV_per_atom": 38, "magnetic_order": "none"}, "notes_on_the_results": {"notes": ["The parameters are for atoms at rest. Velocities are for the γ ray of 77.3 keV. The splitting has the sign of eQVzz, for the ground level's tabulated quadrupole moment Q of +547 mb (Stone, IAEA, INDC(NDS)-0833, 2021). A site's number counts its element's sites in the structure's order.", "At Au1 the isomer shift comes out as +2.80 mm/s.", "At Au1, a coarser mesh of k-points changes the quadrupole splitting by 0.04 mm/s.", "At Au2 the isomer shift comes out as +2.92 mm/s.", "At Au2, a coarser mesh of k-points changes the quadrupole splitting by 0.04 mm/s.", "By Löwdin's projections in the DFT code, Au1's d orbitals hold 9.79 electrons, and dxy + dx²−y² − (dxz + dyz)/2 − dz² is 0.00, with z along the axis of Vzz; Au2's d orbitals hold 9.80 electrons, and dxy + dx²−y² − (dxz + dyz)/2 − dz² is −0.01, with z along the axis of Vzz. These counts move charge from anions to cations, so they compare only between sites with like neighbours, and to about 0.03 electron. A positive imbalance makes Vzz more positive, but uneven p orbitals, which aren't counted, often outweigh it.", "The isomer shift is against a source in Pt, from the density at the nucleus by a straight line that is fitted to the measured shifts of 12 sites. It misses those by nearly a fifth of their range, so the shift isn't given as a value."]}, "run_times": {"this_property": ["r²SCAN single point with electric field gradients (9 atoms, 2,800 k-points): 31 s on 16 vCPUs (Intel Xeon).", "r²SCAN single point with electric field gradients on a coarser k-mesh as a check (9 atoms, 1,296 k-points): 2.0 min on 4 vCPUs (Intel Xeon).", "r²SCAN single point (9 atoms, 576 k-points): 17 s on 16 vCPUs (AMD EPYC).", "Together these used 21 vCPU-minutes."]}}